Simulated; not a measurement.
{"film": "amorphous In₂O₃ (in cells of 150 atoms)", "defect": "one H in an oxygen vacancy", "series": "Single H atoms in oxygen vacancies in amorphous In₂O₃ (in cells of 150 atoms), from site to site", "method": "Plane-wave PAW DFT in our DFT code, at the one k-point (¼, ¼, ¼) and at the film's own fixed lattice. r²SCAN found the structures, with the middle of a smooth cutoff at 330 eV in the searches and then at 540 eV. HSE06, DD-PBE0 and HISS are single points at those structures, at 510 eV. DD-PBE0 has 1/ε∞ = 0.238 of exact exchange, by the film's calculated ε∞, and HISS is a double range-separated hybrid. An even number of electrons was relaxed without spin, and then tested for a lower magnetic state in r²SCAN, but in the hybrids only at saddles with a narrow gap. \"HSE06, relaxed\" is no single point, but has each structure converged again in HSE06. At each charge DFT relaxed starting structures about the site, and for a full shell that stayed there a learned potential proposed more. The lowest form at the site was taken, which needn't be the lowest in the cell. Where hops were searched, it then settled, step by step, into any lower minimum that it reaches with its electrons kept, either over less than 0.2 eV or, if that minimum is no hop away, by a way no higher than its lowest hop. Values are for the settled form unless they say otherwise. Only forms with the H on metal were searched, and a hydroxyl beside trapped electrons may lie lower, as one did by 1.1 eV in r²SCAN in a cell of amorphous SnO₂. Further electrons count as the defect's if a metal within 4.2 Å of the H has a good share of them, so their trap may be a new bond beside it. Some starts at −1 moved metals, an O or the H by 1 to 3 Å to make room for one, and how fast such a form arises is unknown. The learned potential followed up only the first round of those starts, and only where that gave a new or lower form. A formation energy has the Fermi level at the conduction edge, counts O from ½O₂ and H from ½H₂ at rest, and has Kumagai and Oba's correction for a charge's images. A level (q/q′) is the Fermi level at which those charges tie. Levels are counted from the same method's conduction edge in the perfect cell, with its atoms at rest, so a negative one is in the gap and a positive one in the band. That edge is at Γ, from a 2×2×2 mesh. Electrons that spread over more than a quarter of the atoms are the band's, and give no value. Atoms' shares and charges, lengths and harmonic wavenumbers are r²SCAN's. A free energy adds the ideal gas and three modes for each atom that comes or goes, and no other change in the film's vibrations or edges. To see whether the glass itself had relaxed, each full shell's form was undone, with any missing O put back in the best of up to 25 holes. A form one hop away wasn't, and may include such a gain. It's the end of one of the lowest few hops, and others may end lower. A metal counts as bonded to O and to H within 2.65 and 2.45 Å for In. A bond to O is broken or made if it passes that by 0.15 Å on both sides. Coordinates are in Å from the O, the vacant site, the H or the middle of two H.", "film's_making": "The film is modelled by 6 cubic and periodic cells of 150 atoms, with no surface and no hydrogen of their own. They're fully oxidised (In at +3), so no cation dopes them, and they have no carriers. A learned potential cooled each from a melt, at 30 K/ps from 1,900 to 700 K, at no pressure. 6 more of this film's cells were dropped for beginning to crystallise. r²SCAN relaxed the cells to zero pressure, though a cube keeps a shear stress, mostly of 1 to 2 GPa, and aged them: it put a vacancy (neutral, and +2) or a proton at each O, or a hydride beside each metal atom, relaxed, undid that and relaxed again, and kept forms that were over 0.04 eV lower with no O–O or metal–metal bond. A wider search can still find lower ones. A sputtered or ALD film isn't made so, and its structure may differ.", "known_errors": "A random sample of defects was repeated, across some tens of amorphous oxides of In or Sn with various other cations. At the same structures, 34 r²SCAN levels differed in VASP by 0.03 eV, and 70 formation energies by 0.05 (root mean squares; 2 and 4% of the gap). From each method's conduction edge, 136 levels lay on average 0.53 eV higher in r²SCAN than in the RPA with G₀W₀'s edge, and 0.38 higher in HSE06 (20 and 14% of G₀W₀'s gap). DD-PBE0's and HISS's differed from the RPA's by 2 and 4% of it (root mean squares), though their gaps are 19 and 23% wider. None of those was a one-electron level, or that of a hydroxyl's own search. The following tests are of the same methods in amorphous In–Ga–Zn oxides, and not in this film. At 34 sites r²SCAN's search was repeated with twice the effort and another seed. Of their 60 forms, 49 kept their energy within 0.05 eV. Seven came out lower, by up to 0.4 eV (about 30% of r²SCAN's gap), and four higher, by up to 0.75. Forms in five compositions were relaxed again in cells eight times as large, in r²SCAN at the lower cutoff and with no new search. Some bare vacancies then gave their electrons to the band, and fell by 0.4 to 1.5 eV (30% of r²SCAN's gap or more), so the small cell can hold forms that a film wouldn't. They were all three neutral ones whose filled level lay within 0.3 eV of the conduction edge, three of 13 from there to 0.7, and seven of nine at +1 within 0.6, but none of 13 deeper forms. With electrons kept at the defect, 39 levels moved by 0.05 eV (root mean square; 4% of that gap), and 81 formation energies by 0.06, but 20 others, in which more than five atoms move over 0.5 Å, by 0.18 (15%). Those tests were made before starts that rearrange the film were added at −1. With about twice the starts, that form's energy then stayed within 0.05 eV at 11 of 16 sites, fell at two, by up to 0.7 eV (about half of r²SCAN's gap), and rose at three, by up to 0.5. In cells eight times as large, 20 forms with two electrons trapped beside one H were relaxed again too. Five of the nine whose filled level lay over r²SCAN's conduction edge or within 0.3 eV of it gave them to the band, but none of 11 deeper ones. With their electrons kept, their levels moved by 0.05 eV (root mean square; 3% of r²SCAN's gap).", "lab_check": "Nothing that this method gives for defects in this film has been checked against measurements. Against six measured amorphous oxides with Sn or Mg, HSE06's gaps were on average 31% too narrow, and HISS's and DD-PBE0's 12 and 15% off (root mean squares). What follows is of the same method in oxides of In, Ga and Zn alone. We found no measured thermodynamic level or formation energy of this defect in an amorphous film, so those and their trends with composition are unchecked. In crystalline ZnO, r²SCAN makes H on an O site a shallow donor, as is observed. Five of hydrogen's harmonic wavenumbers in crystalline ZnO and In₂O₃ were 5.3% from measured ones in r²SCAN (root mean square, with the stretches' anharmonicity taken out), which just misses our bar of 5%. This defect's two were 8% low and 5% high. HSE06's gap of amorphous InGaZnO₄ is 21% under measured ones, and DD-PBE0's and HISS's are 8 to 9% over.", "cell": {"atoms": "In60 O90", "side_Å": 12.49, "film's_density_g/cm³": 7.01}, "site": "cell 1, site 76 (In4), an O that was chosen at random, apart from its cell's others", "that_O_in_the_perfect_film": {"its_metals_(and_how_many_O_each_has)": "In at 2.13 Å (5 O), In at 2.18 Å (6 O), In at 2.28 Å (6 O), In at 2.44 Å (5 O)", "Bader_charge_e": -1.32, "electron's_potential_energy_over_the_mean_at_O_eV": 0.27, "atoms_within_3.5_Å_xyz": "O 0.00 0.00 0.00; In 0.45 0.26 2.06; In 0.30 -1.01 -1.91; In 1.26 1.77 -0.69; In -1.33 -1.88 0.80; O -1.41 -2.08 -1.21; O -1.55 -0.52 2.35; O 1.67 1.87 1.41; O 1.90 0.24 -2.27; O -1.34 0.21 -2.75; O -0.52 3.04 -0.39; O 1.43 -2.70 -0.69; O 2.20 -0.91 2.04"}, "cell's_gap_eV": {"r²SCAN": 0.83, "HSE06": 1.78, "DD-PBE0": 2.35, "HISS": 2.74, "HSE06, relaxed": 1.85}, "calculated_static_permittivity_in_the_correction": 16.6, "charges": [{"charge": "+1", "starting_structures": "27", "hydrogen_is": "H on metal", "hydrogen": [{"nearest_O_Å": 2.661, "its_metals": "In at 1.89 Å (4 O), In at 2.09 Å (5 O)", "Bader_charge_e": -0.49}], "from_the_chosen_site_Å": 0.07, "film's_change": {"furthest_move": "In by 0.59 Å", "move_over_0.5_Å": "1 In", "bonds_broken": "1 In–O", "bonds_made": "2 In–O"}, "atoms_within_3.5_Å_xyz": "H 0.00 0.00 0.00; In 0.32 0.27 1.84; In 0.30 -0.95 -1.83; O -1.44 -1.96 -1.08; O -1.64 -0.52 2.14; O 1.56 1.90 1.27; O 1.81 0.41 -2.10; In 1.48 2.29 -0.82; In -1.64 -2.19 0.93; O 2.10 -0.86 2.00; O -1.35 0.24 -2.70; O 1.38 -2.63 -0.66; O -0.55 3.13 -0.45", "H's_wavenumbers_cm⁻¹": [1382, 729, 597], "formation_energy_eV": {"r²SCAN": 2.23, "HSE06": 2.06, "DD-PBE0": 2.32, "HISS": 2.64, "HSE06, relaxed": 2.11}, "of_which_the_images'_correction_in_r²SCAN_eV": 0.07, "to_add_for_a_free_energy_eV": {"for its O, against 0.2 bar of O₂": {"100 °C": -0.37}, "for its H, against 0.05 bar of H₂": {"100 °C": 0.28, "250 °C": 0.4}, "note": "Those two gases can't be in equilibrium together. In H₂, water sets a far lower potential for O, which wasn't calculated."}}, {"charge": "0", "starting_structures": "9, of which 6 gave electrons to the conduction band", "hydrogen_is": "H on metal", "hydrogen": [{"nearest_O_Å": 2.548, "its_metals": "In at 1.95 Å (5 O), In at 1.97 Å (5 O), In at 2.41 Å (5 O)", "Bader_charge_e": -0.49}], "trapped_electrons": {"of_the_highest_filled_level": "In with 4 O has 18% (and gains 0.33 e), In with 4 O has 11% (and gains 0.21 e)", "closest_of_those_metals": "In–In at 2.88 Å, against 3.14 in the perfect film"}, "from_the_chosen_site_Å": 0.51, "film's_change": {"furthest_move": "O by 1.20 Å", "move_over_0.5_Å": "4 O and 1 In", "bonds_broken": "4 In–O", "bonds_made": "3 In–O"}, "trapped_electrons'_Kohn–Sham_level_eV": {"r²SCAN": 0.35, "HSE06": -0.03, "DD-PBE0": -0.58, "HISS": -0.58, "HSE06, relaxed": -0.16}, "formation_energy_eV": {"r²SCAN": 3.69, "HSE06": 3.61, "DD-PBE0": 3.61, "HISS": 4.1, "HSE06, relaxed": 3.62}}, {"charge": "−1", "starting_structures": "103, of which 76 gave electrons to the conduction band", "hydrogen_is": "H on metal", "hydrogen": [{"nearest_O_Å": 2.479, "its_metals": "In at 1.94 Å (5 O), In at 2.03 Å (6 O), In at 2.29 Å (5 O)", "Bader_charge_e": -0.5}], "trapped_electrons": {"of_the_highest_filled_level": "In with 4 O has 18% (and gains 0.55 e), In with 4 O has 15% (and gains 0.47 e)", "closest_of_those_metals": "In–In at 2.69 Å, against 3.14 in the perfect film"}, "from_the_chosen_site_Å": 0.63, "film's_change": {"furthest_move": "O by 1.97 Å", "move_over_0.5_Å": "3 O", "bonds_broken": "3 In–O", "bonds_made": "3 In–O"}, "atoms_within_3.5_Å_xyz": "H 0.00 0.00 0.00; In -0.12 -1.17 -1.54; In 0.92 1.75 -0.45; In -0.23 -0.08 2.28; O -2.08 -0.32 1.30; O 1.08 1.56 1.68; O 1.48 0.04 -2.09; O -1.85 -2.18 -0.82; O -1.78 0.03 -2.41; O -1.00 2.83 -0.12; O 1.62 -1.14 2.26; O 0.97 -2.85 -0.39; O 3.03 1.39 -0.26; O 0.14 2.44 -2.30; In -1.86 -2.56 1.28; In 3.01 0.48 1.63", "H's_wavenumbers_cm⁻¹": [1297, 1017, 600], "trapped_electrons'_Kohn–Sham_level_eV": {"r²SCAN": 0.18, "HSE06": -0.29, "DD-PBE0": -0.85, "HISS": -0.8, "HSE06, relaxed": -0.48}, "formation_energy_eV": {"r²SCAN": 4.21, "HSE06": 3.98, "DD-PBE0": 3.71, "HISS": 4.13, "HSE06, relaxed": 3.88}, "of_which_the_images'_correction_in_r²SCAN_eV": 0.1, "to_add_for_a_free_energy_eV": {"for its O, against 0.2 bar of O₂": {"100 °C": -0.37}, "for its H, against 0.05 bar of H₂": {"100 °C": 0.3}, "note": "Those two gases can't be in equilibrium together. In H₂, water sets a far lower potential for O, which wasn't calculated."}}], "level_(+1/−1)_from_the_conduction_edge_eV": {"r²SCAN": 0.99, "HSE06": 0.96, "DD-PBE0": 0.69, "HISS": 0.75, "HSE06, relaxed": 0.89}, "stable_charge_at_the_conduction_edge,_before_any_hop": {"r²SCAN": "+1", "HSE06": "+1", "DD-PBE0": "+1", "HISS": "+1", "HSE06, relaxed": "+1"}, "those_methods_agree_on_it": true, "formation_energy_of_this_site's_vacancy_with_no_H,_before_any_settling_elsewhere,_by_charge_eV": {"+2": {"r²SCAN": 1.55, "HSE06": 1.44, "DD-PBE0": 1.97, "HISS": 2.5, "HSE06, relaxed": 1.55}}, "energy_of_filling_it_from_H₂,_for_each_H,_with_electrons_at_the_conduction_edge_eV": {"from charge +2 to +1": {"r²SCAN": 0.67, "HSE06": 0.61, "DD-PBE0": 0.35, "HISS": 0.13, "HSE06, relaxed": 0.55}}, "notes": ["At charge 0, in r²SCAN, HSE06, DD-PBE0, HISS and relaxed HSE06, the highest filled level lies over the conduction edge or within 0.6 eV of it, so in a larger cell the band may take its electrons.", "At charge 0, the program warns of unconfirmed_state in HSE06, DD-PBE0, HISS and relaxed HSE06.", "At charge −1, in r²SCAN and HSE06, the highest filled level lies over the conduction edge or within 0.3 eV of it, so in a larger cell the band may take its electrons."], "note_on_the_runs": "A run of rough relaxations has up to four, with the time of all and the steps of the longest.", "run_times": ["rough r²SCAN relaxations of a search, in our DFT code, 49 runs (150 atoms): 38 to 2,259 s each on 4 vCPUs (AMD EPYC, AMD EPYC 9755, Intel Xeon).", "relaxations with a learned potential, and not DFT, 2 runs (150 atoms): 3 to 4 s each on one shared H100.", "r²SCAN relaxation and single point, in our DFT code, 6 runs (150 atoms): 116 to 292 s each on 8 vCPUs (AMD EPYC, AMD EPYC 9755, Intel Xeon).", "single points in HSE06, DD-PBE0, HISS, with the search for lower states, in our DFT code, 2 runs (150 atoms): 547 to 608 s each on 16 vCPUs (AMD EPYC).", "HSE06 relaxation and single point, in our DFT code, 2 runs (150 atoms): 333 to 497 s each on 16 vCPUs (AMD EPYC).", "r²SCAN force constants by finite differences, in our DFT code, 3 runs (150 atoms): 145 to 302 s each on 8 vCPUs (AMD EPYC, Intel Xeon).", "single points in HSE06, DD-PBE0, HISS, with the search for lower states, in our DFT code, 3 runs (150 atoms): 38 to 185 s each on one H100.", "HSE06 relaxation and single point, in our DFT code, 3 runs (150 atoms): 21 to 81 s each on one H100.", "the molecule O₂ in each method, in our DFT code (2 atoms): 202 s on 8 vCPUs (AMD EPYC).", "the molecule H₂ in each method, in our DFT code (2 atoms): 105 s on 8 vCPUs (AMD EPYC).", "single points in r²SCAN, HSE06, DD-PBE0, HISS, with the search for lower states, in our DFT code (150 atoms): 1,943 s on 32 vCPUs (AMD EPYC).", "single points in HSE06, with the search for lower states, in our DFT code (150 atoms): 764 s on 32 vCPUs (AMD EPYC)."]}